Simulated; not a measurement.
{"material": "amorphous Al₅₈Si₄₂ oxide", "nominal_atomic_percent": {"Al": 21.4, "O": 63.1, "Si": 15.5}, "how_its_cells_were_made": "The learned potential PET-MAD-S 1.6 cooled 6 melts of about 102 atoms (starting temperature 3700 to 4200 K) at 81 to 92 K/ps, with its pressure corrected to DFT's, to 45% of their starting temperature, and then to 300 K in a few ps. VASP, in r²SCAN+rVV10 without spin, then relaxed each glass's atoms and volume at 0 K. Springs kept the hot anions from pairing. So fast a quench leaves more disorder than a real glass has, and the composition may really crystallise or unmix.", "cell": "Number 3 of 6. One cell's values scatter about the glass's.", "atoms_in_the_cell": {"Al": 22, "O": 65, "Si": 16}, "structure": {"method": "A learned potential's quench, last relaxed in r²SCAN+rVV10 by our DFT code.", "cubic_cell_side_angstrom": 10.755, "positions_angstrom": {"Al": [[9.9, 4.78, 1.12], [7.84, 7.0, 8.12], [5.33, 1.19, 0.18], [1.67, 3.56, 1.31], [9.47, 8.75, 9.1], [0.1, 5.88, 8.94], [8.34, 10.49, 1.85], [8.07, 1.2, 9.53], [4.72, 5.85, 1.75], [3.83, 6.42, 5.16], [5.26, 4.99, 7.25], [1.25, 1.77, 8.3], [1.86, 8.1, 5.85], [10.21, 9.31, 4.17], [1.65, 0.31, 5.63], [5.14, 6.71, 9.62], [9.94, 4.31, 5.99], [9.26, 2.16, 1.55], [1.18, 5.15, 4.4], [6.17, 9.56, 9.01], [4.93, 4.0, 3.81], [8.15, 0.68, 4.46]], "O": [[10.03, 9.81, 2.41], [3.18, 6.68, 1.38], [7.69, 8.68, 8.81], [3.46, 5.0, 6.25], [10.65, 3.14, 1.34], [0.46, 0.8, 6.91], [7.04, 1.35, 5.55], [3.77, 7.08, 8.67], [8.86, 1.27, 2.97], [10.17, 9.24, 10.57], [9.46, 7.8, 4.1], [9.39, 10.51, 5.36], [5.54, 8.37, 10.3], [5.25, 9.25, 2.29], [4.38, 5.67, 3.64], [6.3, 1.6, 1.65], [7.61, 5.87, 4.21], [10.61, 2.57, 8.87], [8.79, 0.88, 0.43], [6.62, 3.26, 3.86], [8.12, 3.54, 1.56], [6.36, 6.09, 8.47], [4.83, 5.37, 10.7], [5.38, 4.11, 2.04], [1.36, 6.89, 10.0], [9.89, 4.8, 10.09], [10.14, 9.28, 7.59], [3.02, 10.5, 6.5], [5.31, 9.5, 7.49], [1.45, 5.14, 8.17], [0.84, 7.89, 1.64], [5.51, 6.26, 5.94], [10.15, 5.35, 4.48], [7.36, 10.21, 3.47], [6.49, 0.39, 9.74], [8.72, 0.62, 8.0], [2.63, 3.95, 10.66], [1.77, 3.97, 3.28], [2.54, 2.14, 1.92], [8.76, 3.2, 5.47], [8.06, 2.94, 9.35], [1.93, 0.9, 9.57], [9.19, 6.01, 2.09], [1.52, 10.33, 1.04], [1.98, 6.65, 4.8], [6.33, 8.08, 4.43], [3.89, 2.73, 4.23], [1.02, 9.42, 5.0], [2.38, 2.69, 7.39], [7.52, 9.2, 1.02], [2.52, 9.14, 9.7], [7.95, 7.12, 6.42], [5.02, 10.22, 4.83], [4.05, 0.06, 0.22], [6.1, 6.91, 1.59], [4.19, 4.36, 8.47], [9.51, 7.0, 8.82], [9.53, 4.67, 7.66], [1.6, 1.42, 4.35], [0.89, 5.33, 1.29], [5.01, 2.74, 10.32], [0.98, 4.2, 5.9], [3.67, 8.17, 5.73], [6.21, 3.81, 6.36], [1.53, 7.81, 7.53]], "Si": [[5.92, 9.46, 3.74], [9.07, 6.32, 3.63], [9.79, 10.71, 7.02], [6.66, 3.09, 2.13], [6.13, 8.43, 1.14], [7.17, 2.94, 5.45], [4.34, 9.64, 6.22], [2.36, 7.77, 8.9], [2.49, 2.43, 3.5], [6.88, 6.85, 5.28], [4.11, 4.0, 10.04], [1.67, 6.7, 0.92], [9.44, 3.64, 8.96], [0.28, 9.33, 1.15], [2.54, 10.56, 10.52], [2.24, 4.25, 7.1]]}}, "density": {"method": "The volume that VASP's r²SCAN+rVV10 gave after the learned potential's quench.", "known_error": "It was 4% from the measured density (root mean square) in 45 oxide glasses and dense films.", "g_per_cm3": 2.78}, "thermal_conductivity": {"method": "Calculated by the harmonic theory of Allen and Feldman, in r²SCAN+rVV10 without spin, by our plane-wave PAW DFT code. That relaxed the cell's atoms again at its volume, to 0.003 eV/Å, and found its force constants by perturbation theory, at 500 eV and Γ. They were interpolated to 4×4×4 wavevectors, with the long-ranged forces of the Born charges. A mode's diffusivity sums its couplings to the others by the heat flux, and we gave that sum's delta function a Gaussian's standard deviation of 1.5 meV, which is four spacings of the lower half of the modes. The modes have Bose–Einstein statistics, and the structure is frozen at every temperature. Anharmonicity, the long free paths of sound waves, any electrons' heat and a film's interfaces are left out.", "known_error": "It usually reads low, and it failed its check on films. For about 55 bulk oxide glasses at room temperature, it gave a median 0.8 of the measured value, and 0.65 to 1.1 for eight in ten. About a quarter of those were measured as diffusivities, which we multiplied by our own heat capacities. For 19 oxide and nitride films the median was 0.8 too, but that range was 0.5 to 1.6, and it predicted the changes between one laboratory's films no better than assuming none. In–Zn and In–Ga–Zn oxides read 0.45 to 0.75, and no oxide of Hf or Zr could be checked. Other temperatures are nearly unchecked, and the cold values can be much lower still, as Si₃N₄'s was at 100 K.", "at_300_k_w_per_m_k": 1.15, "along_x_y_and_z_at_300_k_w_per_m_k": [1.17, 1.14, 1.13], "by_temperature_w_per_m_k": {"100 K": 0.506, "150 K": 0.749, "200 K": 0.924, "250 K": 1.05, "300 K": 1.15, "400 K": 1.27, "500 K": 1.35, "600 K": 1.4}}, "dielectric_response": {"method": "Perturbation theory in r²SCAN+rVV10 by our DFT code, on a shifted 2×2×2 mesh, with the ions' part from the harmonic modes at Γ. One soft mode can dominate that part in a cell.", "known_error": "These weren't themselves checked against measurements. In 356 oxide cells both constants were a median 2% above those of a method in VASP, whose static constant erred by about 25% against measured oxides. That one was 1.6 to 1.8 times too high for five of nine films with much La or Zr, and only 0.4 to 0.6 of the four highest measured constants, those of Nb₂O₅, SrTa₂O₆, LaLuO₃ and a bismuth borate.", "electronic_dielectric_constant": 2.54, "static_dielectric_constant": 6.58, "mean_born_charges_e": {"Al": 2.77, "O": -1.72, "Si": 3.18}}, "run_times": ["r²SCAN+rVV10 relaxation, perturbation theory with a field and Allen–Feldman sums in our DFT code (103 atoms): 361 s on 16 vCPUs (AMD EPYC)."]}